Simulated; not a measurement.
{"formula": "Rh3InPbS2", "space_group": "R-3m", "property": "Seebeck coefficient against doping and temperature", "of": {"carriers": "holes"}, "method": {"name": "Boltzmann equation at a constant relaxation time, on HSE06's bands with spin–orbit coupling, as our own script fitted them to its levels and r²SCAN's", "program": "The DFT code and BoltzTraP2 26.3.1", "known_error": "In our tests on five undoped semimetals at 300 K, it had the wrong sign in two, and missed the measured coefficients by 8 to 79 μV/K, while it gave another, Fe₂VAl, a false gap of about 1 eV. In later tests with the DFT code on ScAs and WSi₂, whose bands overlap by over 1 eV, it had the right signs, and missed their small coefficients by up to 7 μV/K. Our only test on a doped crystal whose bands overlap by over 0.1 eV in r²SCAN was Cu₃SbSe₄, which is really a semiconductor, and there it missed measured coefficients by up to 370 μV/K."}, "notes": ["Each mass is that of one parabolic band with as many holes and the same conductivity or Seebeck coefficient. Those are of the holes alone, and count the undoped crystal's own among them.", "The values without an axis are for grains of all orientations side by side.", "While one sign of carrier conducts, the coefficient depends on how the relaxation time changes with energy, and not on its length. The second set of values has scattering in proportion to the density of states, which in doped crystals missed measurements by more, nearly always falling short, and sometimes had the wrong sign. Among undoped semimetals it had the measured sign in CoSi, NbP, NbAs, TaAs and ScAs, but on r²SCAN's bands not in Fe₂VAl.", "Doping only moves the Fermi level in the static crystal's bands, which is crude at 10²¹ per cm³. Phonon drag and polarons are left out, and whether the crystal can be so doped or so heated isn't calculated."], "caution": "Some of these results are doubtful; see the notes after them.", "values": {"net_doping_per_cm3": [1e+18, 1e+19, 1e+20, 1e+21], "seebeck_coefficient_microvolt_per_K": {"300 K": [-18, -17, -16, 16], "600 K": [-20, -20, -17, 28], "900 K": [-15, -14, -11, 34]}, "seebeck_coefficient_with_scattering_by_density_of_states_microvolt_per_K": {"300 K": [55, 56, 65, -9], "600 K": [82, 82, 81, 2], "900 K": [72, 72, 69, 13]}, "seebeck_coefficient_by_axis_microvolt_per_K": {"a": {"300 K": [-23, -23, -22, 13], "600 K": [-28, -28, -25, 21], "900 K": [-26, -26, -22, 23]}, "c": {"300 K": [8, 8, 7, 26], "600 K": [20, 20, 21, 48], "900 K": [35, 36, 39, 67]}}, "conductivity_over_relaxation_time_1e18_per_ohm_m_s": {"300 K": [66, 66, 64, 73], "600 K": [68, 68, 67, 75], "900 K": [72, 72, 72, 80]}, "conductivity_over_relaxation_time_by_axis_1e18_per_ohm_m_s": {"a": {"300 K": [81, 81, 79, 84], "600 K": [84, 84, 82, 85], "900 K": [88, 88, 87, 90]}, "c": {"300 K": [35, 35, 35, 53], "600 K": [36, 36, 37, 55], "900 K": [40, 40, 41, 60]}}, "undoped_seebeck_coefficient_microvolt_per_K": {"300 K": -18, "600 K": -20, "900 K": -15}, "undoped_seebeck_coefficient_with_scattering_by_density_of_states_microvolt_per_K": {"300 K": 55, "600 K": 82, "900 K": 72}, "undoped_seebeck_coefficient_by_axis_microvolt_per_K": {"a": {"300 K": -23, "600 K": -28, "900 K": -26}, "c": {"300 K": 8, "600 K": 20, "900 K": 35}}, "undoped_conductivity_over_relaxation_time_1e18_per_ohm_m_s": {"300 K": 66, "600 K": 68, "900 K": 72}, "undoped_conductivity_over_relaxation_time_by_axis_1e18_per_ohm_m_s": {"a": {"300 K": 81, "600 K": 84, "900 K": 88}, "c": {"300 K": 35, "600 K": 36, "900 K": 40}}, "undoped_carriers_of_each_sign_per_cm3": {"300 K": 5.1e+20, "600 K": 5.6e+20, "900 K": 6.3e+20}, "fermi_level_below_the_valence_band_top_eV": {"300 K": [0.91, 0.91, 0.92, 1.12], "600 K": [0.92, 0.93, 0.94, 1.12], "900 K": [0.95, 0.95, 0.96, 1.12]}, "conductivity_mass_in_electron_masses": {"300 K": [0.31, 0.31, 0.31, 0.39], "600 K": [0.32, 0.32, 0.32, 0.39], "900 K": [0.34, 0.34, 0.34, 0.4]}, "seebeck_mass_in_electron_masses": {"300 K": [0.35, 0.35, 0.35, 0.55], "600 K": [0.37, 0.37, 0.37, 0.56], "900 K": [0.41, 0.41, 0.42, 0.58]}, "highest_power_factor_over_relaxation_time_1e10_W_per_m_K2_s": {"300 K": 2.0, "600 K": 5.8, "900 K": 9.3}, "doping_at_that_power_factor_per_cm3": {"300 K": 1e+21, "600 K": 1e+21, "900 K": 1e+21}, "seebeck_coefficient_at_that_power_factor_microvolt_per_K": {"300 K": 16, "600 K": 28, "900 K": 34}, "overlap_of_these_bands_eV": 0.99}, "structure": {"cell": {"a": 5.683, "c": 13.796}, "sites": [["Rh", "9d", 0.5, 0, 0.5], ["In", "3b", 0, 0, 0.5], ["Pb", "3a", 0, 0, 0], ["S", "6c", 0, 0, 0.2829]], "relaxed_in": "r²SCAN", "starting_structure": "a calculated one from the Materials Project"}, "ground_state": {"method": "r²SCAN", "program": "dft", "energy_above_hull_meV_per_atom": 23, "magnetic_order": "none"}, "notes_on_the_results": {"notes": ["The bands are r²SCAN's, corrected by a fit to HSE06's own levels at 73 k-points. Near the edges the fit misses a point that is left out of it by about 2 meV, on average.", "The bands have an overlap of 0.99 eV, against an overlap of 0.97 eV in r²SCAN with spin–orbit coupling. A narrow gap or an overlap can change much with the method, and these results with it. HSE06 was made self-consistent on a thin k-mesh, which can widen a narrow gap by about 0.05 eV.", "Within 0.3 eV of their top, the valence bands have maxima at the zone-boundary point k = (0, 0, 1.5) (one valley). Here k is in the reciprocal axes of the conventional cell. Valleys with a barrier of under 15 meV between them count as one.", "BoltzTraP2 interpolated the bands from 800 k-points that symmetry leaves distinct, and misses further points in and around the overlap by about 3 meV.", "If the real crystal has a gap, even HSE06 may leave it too narrow or closed, since the structure was relaxed without one, which can move the bonds that set it.", "The undoped crystal's own electrons and holes change the coefficient by 10 μV/K or more up to 10²⁰ per cm³ at 300 K, up to 10²⁰ at 600 K and up to 10²¹ at 900 K, and the second set's often at heavier doping and lower temperature too. Those values, of which some even have their sign reversed, hang on the overlap, and on giving electrons and holes the same relaxation time.", "The undoped values hang on the overlap, and the coefficient above all on the assumption that electrons and holes have the same relaxation time. At 300, 600 and 900 K the two sets disagree even in its sign, so the bands alone don't settle it.", "The highest power factor is sought among the dopings of 10¹⁷ to 10²¹ per cm³ that give the coefficient the carriers' own sign, and leave the Fermi level within 0.5 eV of the overlap. At 300, 600 and 900 K it is still rising at one of those limits. At 300, 600 and 900 K its coefficient is under 100 μV/K in size, so the carriers' own conduction of heat would leave a poor thermoelectric.", "The remaining notes are on the crystal's structure and ground state.", "The crystal lies 23 meV per atom above another structure of this formula, one from our own calculations in space group R-3m too but with its atoms arranged differently."]}, "run_times": {"this_property": ["r²SCAN+SOC single point with band energies, 11 runs (7 atoms, 432 k-points): from 8 s (bands at 4 k-points) to 26 s (bands at 140 k-points) on 16 vCPUs (AMD EPYC), summing to 3.3 min.", "Gaussian-process model of a hybrid's correction to the bands, 4 runs: 1 to 2 s each on 4 vCPUs (AMD EPYC), summing to 7 s.", "HSE06+SOC single point with band energies, 3 runs (7 atoms, 3×3×3 k-mesh, light settings): from 60 s (bands at 20 k-points) to 1.7 min (bands at 27 k-points) on 16 vCPUs (AMD EPYC), summing to 3.8 min.", "BoltzTraP2, band interpolation and Boltzmann transport (7 atoms, 7 bands, 800 irreducible k-points): 34 s on 4 vCPUs (AMD EPYC).", "BoltzTraP2, band interpolation and search for valleys (7 atoms, 7 bands, 800 irreducible k-points): 28 s on 4 vCPUs (AMD EPYC).", "Together these used 2.0 vCPU-hours."]}}